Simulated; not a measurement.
{"formula": "TlTiO(PO4)", "space_group": "Pnna", "property": "spin–orbit splittings at the band edges", "method": {"name": "r²SCAN with spin–orbit coupling", "program": "dft", "known_error": "In our tests on 11 semiconductors with no atom heavier than tellurium, r²SCAN's split-off energies were typically 5% under the measured ones (in Carrier and Wei, arXiv:cond-mat/0403409), while its gaps are usually too narrow, and its spin splittings have had only one test against measurement (Sakano et al., arXiv:1205.3005)."}, "notes": ["The bands, and so the gap, were made self-consistent with spin–orbit coupling, with no atom moved.", "The crystal has an inversion, which with time reversal keeps every level twofold, so no band's spins are split.", "The remaining notes are on the crystal's structure and ground state.", "The gap in r²SCAN is typically 20 to 30% too narrow, by our tests."], "values": {"r²SCAN_gap_without_the_coupling_eV": 2.68, "r²SCAN_gap_with_the_coupling_eV": 2.67, "valence_top_at": "Γ", "conduction_bottom_at": "Γ", "valence_spin_splitting_meV": 0, "valence_spin_splitting_coefficient_α_eV_Å": 0, "conduction_spin_splitting_meV": 0, "conduction_spin_splitting_coefficient_α_eV_Å": 0}, "structure": {"cell": {"a": 12.954, "b": 10.52, "c": 6.503}, "sites": [["Tl", "8e", 0.1449, 0.1437, 0.4535], ["Ti", "4a", 0, 0, 0], ["Ti", "4d", 0.8806, 0.25, 0.25], ["P", "4c", 0.25, 0, 0.9172], ["P", "4d", 0.4311, 0.25, 0.25], ["O", "8e", 0.0034, 0.1357, 0.7914], ["O", "8e", 0.0275, 0.6231, 0.7041], ["O", "8e", 0.1352, 0.7213, 0.0599], ["O", "8e", 0.1531, 0.0183, 0.0525], ["O", "8e", 0.2371, 0.6187, 0.7185]], "relaxed_in": "r²SCAN", "starting_structure": "a calculated one from the Materials Project"}, "ground_state": {"method": "r²SCAN", "program": "dft", "energy_above_hull_meV_per_atom": 0, "magnetic_order": "none"}, "notes_on_the_results": {"notes": ["Without the coupling, neither edge is a threefold level that lies clear of the other bands, so no split-off energy is given."]}, "run_times": {"this_property": ["r²SCAN+SOC single point with band energies (64 atoms, 12 k-points, with a search for the band edges over many further k-points): 63 s on 16 vCPUs (Intel Xeon)."]}}